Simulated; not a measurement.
{"formula": "CaNi3AgB", "space_group": "P6/mmm", "property": "orbital make-up of the electronic states", "method": {"name": "r²SCAN, with Löwdin's projections of the states", "program": "our DFT code", "known_error": "In our tests on 61 crystals, our DFT code and VASP agreed within 0.05 eV on a centre and 1 point on a share nine times in ten, but another choice of orbitals often changes a share by 10 to 60% of itself, and typically moves a centre by 0.1 eV, or by 0.3 for an early metal's d and 0.7 for a metal's p."}, "notes": ["Our DFT code projects the states on free atoms' orbitals, made orthogonal by Löwdin's method, and our own script averages over energy, so counts and shares are approximate.", "A shell's centre is the mean energy of the middle 80% of its filled states, over all its element's atoms, and its marks are the means around their 10% and 90% points. Its count includes its share of the bonds, so a formally empty shell has one too.", "Energies are from the Fermi level, and states are counted down to −12 eV, or −17 for B 2p. A shell may have gaps between its marks, so its centre is a mean and needn't be a level. Weight in a distant band can pull a mark far out, and the centre too.", "Densities of states are of both spins, and are converged to about 5%, except beside narrow peaks and in dips. Those at the Fermi level are averaged over about 0.1 eV, so beside a steep edge they take in its tail.", "The rest of the states lies in shells that aren't named, such as most elements' outer s, or in no orbital, as between the atoms. Most metals' empty p shells aren't projected on, so their neighbours' counts and shares take in part of that weight.", "The empty d shell of Ca is projected on for the shares, and not for the counts.", "The d shell of Ca is wide enough to take in part of the neighbours' states, so its weight at the Fermi level can be too high."], "structure": {"cell": {"a": 5.15, "c": 7.077}, "sites": [["Ca", "1a", 0, 0, 0], ["Ca", "1b", 0, 0, 0.5], ["Ni", "6i", 0.5, 0, 0.3134], ["Ag", "2c", "1/3", "2/3", 0], ["B", "2d", "1/3", "2/3", 0.5]], "relaxed_in": "r²SCAN", "starting_structure": "a calculated one, made by putting other elements into a structure from the Materials Project or the Crystallography Open Database and relaxing it with the learned potential PET-OMat"}, "values": {"filled_shells": {"Ni 3d": {"electrons_per_atom": 8.9, "centre_eV": -1.93, "lower_mark_eV": -3.9, "upper_mark_eV": -0.9}, "Ag 4d": {"electrons_per_atom": 9.8, "centre_eV": -5.17, "lower_mark_eV": -5.9, "upper_mark_eV": -3.8}, "B 2p": {"electrons_per_atom": 2.8, "centre_eV": -4.34, "lower_mark_eV": -6.3, "upper_mark_eV": -1.8}}, "states_at_the_fermi_level_per_eV_per_atom": 0.3, "mean_states_per_eV_per_atom_in_ranges_from_the_fermi_level": {"−1.5 to 0 eV": 1.29, "−0.3 to 0 eV": 0.28, "0 to 0.3 eV": 0.31, "0 to 1.5 eV": 0.37}, "shares_at_the_fermi_level_percent": {"Ni 3d": 47, "B 2p": 12, "Ca 3d": 8, "Ag 4d": 3, "the rest": 30}, "states_at_the_fermi_level_per_eV_per_atom_of_its_element": {"Ca 3d": 0.15, "Ni 3d": 0.28, "Ag 4d": 0.049, "B 2p": 0.21}}, "ground_state": {"method": "r²SCAN", "program": "our DFT code", "energy_above_hull_meV_per_atom": 0, "magnetic_order": "none"}, "notes_on_the_results": {"notes": ["Within 1.5 eV of the Fermi level the density of states, per eV and atom and averaged over about 0.1 eV, is highest (2.64) at −1.10 eV. It stays above half of that from −2.68 to −0.88 eV, which reaches beyond those 1.5 eV. Within 1.5 eV of the Fermi level it is lowest (0.26) at +0.85 eV."]}, "run_times": {"this_property": ["Our DFT code, r²SCAN single point with density of states, 2 runs (12 atoms, 320 k-points, 2,250-point k-mesh for the density of states): 12 to 16 s each on 16 vCPUs (AMD EPYC).", "Of these, the runs added for the analysis of the shells (methods run: r²SCAN) used 4.3 vCPU-minutes.", "Of these, the runs added for the analysis of the Fermi level (methods run: r²SCAN) used 3.2 vCPU-minutes.", "A calculation may also rest on runs that weren't added for it."]}}